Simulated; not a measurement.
{"step": "Al(CH3)2Cl* → Al(CH3)2* + Cl*", "face": "Al₃Sc(111)", "about": "Part of a network of reactions for the thermal atomic layer deposition of Al3Sc on itself. The slab was cut from the crystal at rev-vdW-DF2's lattice (a = 4.094 Å), and is 7.3 Å thick, with its lowest 50% of atoms held and Al and Sc outermost. In rev-vdW-DF2 it had the lowest surface energy of 9 endings of 5 low-index faces that aren't polar, each in its smallest cell, at chemical potentials midway between those of the film's equilibria with its two neighbouring solids. In rev-vdW-DF2's tests of this slab with Cl, CO and an adatom, a finer k-mesh than the energies' moved an energy of adsorption by up to 0.03 eV (2.3%), a wider cell (where the site was the same) by 0.04 eV (2.8%), and more held layers by 0.11 eV (7.6%), where the percentages are of those energies' mean size.", "method": "Plane-wave PAW DFT in our DFT code. rev-vdW-DF2 made the structures and vibrations, from starts that learned potentials proposed, and r²SCAN+rVV10, optB88-vdW and RPBE are single points on those structures. optB88-vdW is close kin to rev-vdW-DF2, so their agreement shows little, and RPBE has no dispersion, so it binds large fragments too weakly. A star marks what is adsorbed. Each fragment is alone in its cell on a clean face, where a film that grows is crowded and rough. Energies are electronic, with no zero-point energy unless they say so. The slab is Al48Sc16, with its lowest 32 atoms held, in a cell of 1.16 nm² by 25 Å, with a dipole correction. Its k-mesh is 2×2 shifted for structures and 3×3 shifted for energies, which are extrapolated from a Gaussian smearing of 0.2 eV. Each energy had a search for lower electronic states. rev-vdW-DF2's also tested for a magnet, and the other methods have spin only where it found one. Wavenumbers are with the slab held still, so by the reduced mass the stretch of a bond to one of its atoms is too low, by up to about half where that atom is much the lighter. Reactants and products are each at their lowest found, and apart, from runs that aren't among those timed here. For a metal complex that any cycle doses, a whole silane, H2, O2, O3 and N2O, that is only among the forms in which it lands from the gas. Free molecules and solids were relaxed in rev-vdW-DF2 too, in cells and meshes of their own, and each method has one cutoff for them and the slab. Atoms count as bonded within 1.22 times the sum of their covalent radii plus 0.1 Å, and hollows of different stacking aren't told apart.", "search": "The learned potential PET-MAD began 18 scans and 40 guesses with the bonds half made, and refined the lowest, which it also tried at 24 other places. Another learned potential climbed from 32 copies of the lowest tops. DFT tried 3 of the lowest paths, and a lower one may exist. Moves between sites and conformers are taken to be faster than the step. One calculator jumped between all these structures, which is the likely cause of any warning on its trajectory's energy.", "known_errors": ["Against 15 barriers of small molecules on Ru, Rh, Ir and NiAl, derived from measurements (three are those of functionals that match molecular beams, one of them RPBE), the mean absolute error was 0.41 eV (46% of the mean size) in rev-vdW-DF2, 0.50 (55%) in r²SCAN+rVV10, 0.35 (39%) in optB88-vdW and 0.16 (18%) in RPBE. On average rev-vdW-DF2 put the 7 from the gas 0.56 eV (77%) too low, the 5 splittings on the surface 0.29 eV (31%) too low and the 3 recombinations 0.28 eV (22%) too high. In rev-vdW-DF2, 29 differences between them of over 0.2 eV (0.87 on average) were 58% off, and 86% had the right sign. So rev-vdW-DF2 missed our pass mark (0.2 eV and 25%, with differences under 50% off and 85% right in sign). RPBE met it. Trends between faces are barely tested. No measured case had a halogen, a precursor or a large ligand, or was on Mo or a silicide.", "In all 26 whole reactions that were checked against tabulated enthalpies (of metal halides, carbonyls and RuO₄), all four methods put the way from the gaseous precursor to the film too far uphill, by a mean 1.6 to 1.9 eV a molecule (47% to 57% of the mean size). Their spread doesn't show this error, and how it's shared among the steps is unknown.", "A random 162 steps were searched again on PET-MAD alone, about three times as hard and from another seed. In rev-vdW-DF2 its top was over 0.1 eV lower (about 14% of a typical barrier) in 24, and that much higher in 11. Only 10 of the lower ones were converged saddles that lead to the products, and those were at most 0.5 eV lower.", "As a test of the program alone, VASP made r²SCAN+rVV10 single points on the same structures for 1099 steps of smaller fragments without spin. Its barriers differed from our DFT code's by a mean 0.004 eV (0.6% of their mean size), and by at most 0.03."], "outcome": "On the lowest proposed path DFT found no saddle, and its start relaxed straight to the products. The top is no stationary point: DFT relaxed it with its reacting coordinates held where PET-MAD's path was highest, and with springs on any other bond within the adsorbate that was about to part.", "top_above_the_reactants_eV": {"rev-vdW-DF2": 0.09, "r²SCAN+rVV10": 0.1, "optB88-vdW": 0.13, "RPBE": 0.23, "range": "0.14 eV, 102% of their mean size (0.04 eV without RPBE)"}, "top_above_the_free_molecule_eV": {"rev-vdW-DF2": -1.34, "r²SCAN+rVV10": -1.4, "optB88-vdW": -1.35, "RPBE": -0.36, "range": "1.04 eV, 93% of their mean size (0.06 eV without RPBE)", "signs": "agree"}, "reaction_energy_eV": {"rev-vdW-DF2": -0.16, "r²SCAN+rVV10": -0.2, "optB88-vdW": -0.12, "RPBE": -0.07, "range": "0.13 eV, 95% of their mean size (0.08 eV without RPBE)", "signs": "agree"}, "rates": {"about": "By transition-state theory, at kT/h over the highest in free energy of the top and the two sides, with no tunnelling, diffusion or count of equivalent paths. Where two fragments meet, a constant is per site, and is to be multiplied by both coverages. The adsorbate's atoms vibrate harmonically on a rigid slab, with imaginary modes and those under 50 cm⁻¹ raised to that, which understates the entropy of what is loosely bound.", "°C": [200, 300, 400], "forward": {"rev-vdW-DF2_zero_point_change_to_the_top_eV": -0.01, "rev-vdW-DF2_prefactor_over_the_top_at_300_°C_per_s": "1.2e+12", "log10_rate_constant_per_s": {"rev-vdW-DF2": [11.2, 11.4, 11.5], "r²SCAN+rVV10": [11.1, 11.3, 11.4], "optB88-vdW": [10.8, 11.0, 11.2], "RPBE": [9.8, 10.2, 10.5], "range": [1.4, 1.2, 1.0], "range_without_RPBE": [0.4, 0.4, 0.3]}}, "backward": {"rev-vdW-DF2_zero_point_change_to_the_top_eV": 0.0, "rev-vdW-DF2_prefactor_over_the_top_at_300_°C_per_s": "1.6e+12", "log10_rate_constant_per_s": {"rev-vdW-DF2": [9.5, 10.0, 10.3], "r²SCAN+rVV10": [9.1, 9.6, 10.0], "optB88-vdW": [9.6, 10.0, 10.4], "RPBE": [9.0, 9.6, 10.0], "range": [0.6, 0.4, 0.4], "range_without_RPBE": [0.5, 0.4, 0.4]}}, "from_the_gas": {"about": "Of an ideal gas that is trapped at every collision, and then either leaves or takes this step, on 15 sites a nm².", "collisions_per_site_and_s_at_10_Pa": [8400.0, 7600.0, 7000.0], "log10_chance_per_collision": {"rev-vdW-DF2": [0.0, 0.0, 0.0], "r²SCAN+rVV10": [0.0, 0.0, 0.0], "optB88-vdW": [0.0, 0.0, 0.0], "RPBE": [-2.0, -2.5, -2.8], "range": [2.0, 2.5, 2.8], "range_without_RPBE": [0.0, 0.0, 0.0]}}}, "in_rev-vdW-DF2": {"apart": {"Al(CH3)2Cl*": "Al to 2 Al and 1 Sc; Cl to 1 Sc", "Al(CH3)2*": "Al to 2 Al and 1 Sc; C to 1 Sc", "Cl*": "Cl to 1 Al and 1 Sc"}, "along_the_path": {"top": {"eV_against_the_top_on_the_structures_mesh": 0.0, "parting_Al1–Cl10_Å": 2.88, "bonded": "Al to 2 Al and 1 Sc; C to 1 Sc; Cl to 1 Al and 1 Sc"}, "after": {"eV_against_the_top_on_the_structures_mesh": -0.21, "parting_Al1–Cl10_Å": 3.92, "bonded": "Al to 2 Al and 1 Sc; C to 1 Sc; Cl to 1 Al and 1 Sc"}}, "at_the_top": {"bonds_to_the_slab_Å": {"Al1–Al(s)": [2.71, 2.81], "Al1–Sc(s)": [2.9], "C6–Sc(s)": [2.81], "Cl10–Al(s)": [2.56], "Cl10–Sc(s)": [2.59]}, "own_bonds_Å": {"Al1–C2": 1.96, "Al1–C6": 2.0}, "bader_charge_e": -0.76, "bader_charges_e": {"Al1": 1.53, "C2": -0.71, "C6": -0.76, "Cl10": -0.81}, "work_function_eV": {"clean": 4.43, "with_it": 4.35}, "d_band_centre_of_the_bonded_atoms_when_clean_eV": 1.95, "largest_move_of_a_slab_atom_Å": 0.21, "wavenumbers_cm-1": "8i 64 88 91 105 108 132 140 166 195 214 241 538 591 596 637 661 707 1169 1217 1343 1390 1397 1399 2820 2928 2938 2989 2999 3018", "structure_Å": "Al1 0.00 0.00 2.14; C2 -1.36 -0.10 3.56; H3 -2.23 -0.70 3.25; H4 -1.72 0.92 3.79; H5 -0.95 -0.53 4.48; C6 1.81 0.62 2.72; H7 2.27 -0.23 3.26; H8 1.62 1.43 3.44; H9 2.62 1.00 2.06; Cl10 -0.16 -2.87 1.99; Sc(s) 1.65 0.87 -0.08; Al(s) -1.28 0.88 -0.08; Al(s) 0.25 -1.57 -0.17; Sc(s) -1.20 -4.09 -0.04"}}, "notes": ["Al(CH3)2Cl* is taken as it lands from the gas, with no full bond from its Al to the slab. A form with one may be much lower, and may be the one in which it lands on another face.", "Another path has a saddle in rev-vdW-DF2, at +0.22 eV from this top."], "run_times": ["a search for a fragment's poses with the learned potential PET-MAD (74 atoms): 777 s on 16 vCPUs (AMD EPYC).", "a search for a step's saddles with the learned potential PET-MAD (74 atoms): 800 s on 16 vCPUs (AMD EPYC).", "rev-vdW-DF2 search for a saddle and its ends in our DFT code, with the learned potential PET-MAD choosing the steps, 2 runs (74 atoms): 130 to 973 s each on 16 vCPUs (AMD EPYC).", "rev-vdW-DF2 relaxation of a slab in our DFT code (64 atoms): 17 s on 16 vCPUs (AMD EPYC).", "rev-vdW-DF2 single point on a slab in our DFT code, with a search for lower electronic states, 3 runs (64 to 74 atoms): 14 to 208 s each on 16 vCPUs (AMD EPYC).", "r²SCAN+rVV10 single point on a slab in our DFT code, with a search for lower electronic states, 2 runs (64 to 74 atoms): 59 to 113 s each on 16 vCPUs (AMD EPYC).", "optB88-vdW single point on a slab in our DFT code, with a search for lower electronic states, 2 runs (64 to 74 atoms): 23 to 49 s each on 16 vCPUs (AMD EPYC).", "RPBE single point on a slab in our DFT code, with a search for lower electronic states, 2 runs (64 to 74 atoms): 12 to 30 s each on 16 vCPUs (AMD EPYC).", "searches for saddles and their ends with a learned potential, and not DFT (74 atoms): 34 s on one shared H100.", "rev-vdW-DF2 force constants of an adsorbate by finite differences in our DFT code, 2 runs (74 atoms): 380 to 390 s each on 16 vCPUs (Intel Xeon)."]}